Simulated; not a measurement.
{"formula": "Y(HCO2)3", "space_group": "R3m", "property": "Raman spectrum", "method": {"name": "harmonic modes at Γ, from force constants, Born charges and Raman tensors by perturbation theory in r²SCAN, with Placzek's formula for a powder's areas at 532 nm and 300 K, off resonance", "program": "The DFT code, with our own scripts for the modes, their symmetries and their areas", "known_error": "In our tests on 40 insulators, half of 110 measured Raman lines were met within 1.4%, and nine in ten within 7%; the line of largest area was the one that is measured strongest in 8 of 10 crystals (whose spectra we took from memory), and no efficiency was set against a measured one."}, "notes": ["Strongest means of largest area. Widths aren't calculated, and a narrow line may stand taller.", "Only a few kinds of bond are examined in naming a mode's motion, so it may also stretch others.", "Polar modes are given at their transverse frequencies, with only the Raman area that is scattered within about 15 cm⁻¹ of those. Their longitudinal and oblique waves scatter at other frequencies, and are left out of the lines, the total and the shares.", "Stability away from Γ wasn't calculated.", "The remaining notes are on the crystal's structure and ground state.", "The gap in r²SCAN is typically 20 to 30% too narrow, by our tests."], "caution": "Some of these results are doubtful; see the notes after them.", "values": {"lines_allowed_by_symmetry": 20, "strongest_line_cm-1": 3066, "strongest_line_percent_of_area": 29, "strongest_line_efficiency_1e-9_per_cm_per_sr": 100, "total_efficiency_1e-9_per_cm_per_sr": 360, "lines": [{"frequency_cm-1": 154, "symmetry": "E", "area_percent_of_strongest": 6, "kinetic_energy_and_motion": "O 62%, C 21%; shifts HCO₂ groups"}, {"frequency_cm-1": 175, "symmetry": "A1", "area_percent_of_strongest": 5, "kinetic_energy_and_motion": "Y 60%, O 27%; stretches Y–O"}, {"frequency_cm-1": 181, "symmetry": "E", "area_percent_of_strongest": 66, "kinetic_energy_and_motion": "C 35%, O 34%, H 25%; turns HCO₂ groups"}, {"frequency_cm-1": 208, "symmetry": "E", "area_percent_of_strongest": 3, "kinetic_energy_and_motion": "O 69%, C 24%; shifts HCO₂ groups"}, {"frequency_cm-1": 244, "symmetry": "E", "area_percent_of_strongest": 11, "kinetic_energy_and_motion": "O 57%, Y 31%; stretches Y–O"}, {"frequency_cm-1": 266, "symmetry": "E", "area_percent_of_strongest": 35, "kinetic_energy_and_motion": "O 75%; turns HCO₂ groups"}, {"frequency_cm-1": 270, "symmetry": "A1", "area_percent_of_strongest": 11, "kinetic_energy_and_motion": "O 84%, C 16%; shifts HCO₂ groups"}, {"frequency_cm-1": 315, "symmetry": "A1", "area_percent_of_strongest": 1, "kinetic_energy_and_motion": "O 79%; turns HCO₂ groups"}, {"frequency_cm-1": 327, "symmetry": "E", "area_percent_of_strongest": 6, "kinetic_energy_and_motion": "O 89%; turns HCO₂ groups"}, {"frequency_cm-1": 784, "symmetry": "E", "area_percent_of_strongest": 2, "kinetic_energy_and_motion": "O 75%, C 23%; bends HCO₂ groups"}, {"frequency_cm-1": 786, "symmetry": "A1", "area_percent_of_strongest": 3, "kinetic_energy_and_motion": "O 73%, C 25%; bends HCO₂ groups"}, {"frequency_cm-1": 1112, "symmetry": "E", "area_percent_of_strongest": 1, "kinetic_energy_and_motion": "H 61%, C 34%; bends HCO₂ groups"}, {"frequency_cm-1": 1381, "symmetry": "E", "area_percent_of_strongest": 19, "kinetic_energy_and_motion": "O 55%, C 41%; stretches C–O symmetrically"}, {"frequency_cm-1": 1387, "symmetry": "A1", "area_percent_of_strongest": 52, "kinetic_energy_and_motion": "O 58%, C 39%; stretches C–O symmetrically"}, {"frequency_cm-1": 1437, "symmetry": "A1", "area_percent_of_strongest": 8, "kinetic_energy_and_motion": "H 66%, O 22%; bends HCO₂ groups"}, {"frequency_cm-1": 1461, "symmetry": "E", "area_percent_of_strongest": 3, "kinetic_energy_and_motion": "H 81%, O 15%; bends HCO₂ groups"}, {"frequency_cm-1": 1597, "symmetry": "A1", "area_percent_of_strongest": 7, "kinetic_energy_and_motion": "C 58%, H 27%; stretches C–O antisymmetrically"}, {"frequency_cm-1": 1601, "symmetry": "E", "area_percent_of_strongest": 2, "kinetic_energy_and_motion": "C 67%, O 20%; stretches C–O antisymmetrically"}, {"frequency_cm-1": 3066, "symmetry": "A1", "area_percent_of_strongest": 100, "kinetic_energy_and_motion": "H 92%; stretches C–H"}, {"frequency_cm-1": 3068, "symmetry": "E", "area_percent_of_strongest": 9, "kinetic_energy_and_motion": "H 92%; stretches C–H"}], "optical_modes_by_where_symmetry_allows_them": {"Raman and infrared": "8A1 + 12E", "neither Raman nor infrared": "4A2"}, "mean_electronic_permittivity": 2.96}, "structure": {"cell": {"a": 10.361, "c": 3.963}, "sites": [["Y", "3a", 0, 0, 0], ["H", "9b", 0.1612, 0.8388, 0.4754], ["C", "9b", 0.1796, 0.8204, 0.2119], ["O", "9b", 0.1315, 0.8685, 0.9831], ["O", "9b", 0.2492, 0.7508, 0.1608]], "relaxed_in": "r²SCAN", "starting_structure": "a calculated one from the Materials Project"}, "ground_state": {"method": "r²SCAN", "program": "dft", "energy_above_hull_meV_per_atom": 129, "magnetic_order": "none"}, "notes_on_the_results": {"notes": ["The line at 181 cm⁻¹ is 66% as strong as the strongest, so the calculation's error could make them change places.", "In the vibration at 3066 cm⁻¹, with the largest move of an atom taken as 0.1 Å, the first-order changes of length include +0.11 Å for C–H (1.09 Å long).", "For the three strongest lines, the sites with at least 15% of the kinetic energy are: H (92%) in the A1 line at 3066 cm⁻¹; C (35%), O1 (32%) and H (25%) in the E line at 181 cm⁻¹; C (39%), O2 (33%) and O1 (25%) in the A1 line at 1387 cm⁻¹. An element's sites are numbered in the structure's order."]}, "run_times": {"this_property": ["r²SCAN DFPT Γ-point phonons, permittivity and Born charges with their ground state (13 atoms, 112 k-points, further k-points of its own for the field's response): 20 s on 16 vCPUs (Intel Xeon).", "r²SCAN DFPT Raman tensors and χ⁽²⁾ with their ground state (13 atoms, 4×4×4 k-mesh, 6×6×6 k-mesh for the density and further k-points of its own for the field's response): 32 s on 16 vCPUs (Intel Xeon).", "Together these used 14 vCPU-minutes."]}}